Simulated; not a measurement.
{"property": "how strain changes a hop's barrier", "host": "zinc-blende ZnSe", "formula": "ZnSe", "defect": "an interstitial Ge", "symbol": "Ge_i", "method": "Plane-wave PAW DFT, in a supercell of 256 sites with one k-point away from Γ, Gaussian smearing of 0.01 eV and no symmetry, at 0 K and without vibrations, dispersion or spin–orbit coupling. The starts are the lowest form and the highest saddle of the lowest path for long-range travel that a search with elastic bands had found in r²SCAN, without strain and with an older build. r²SCAN relaxed the atoms to 0.005 eV/Å without strain, and to 0.01 at each strain of the series. The saddle, to twice those forces, came from a minimum-mode search that tested its curvature and order once but not its ends, and was mostly followed by relaxations across that mode and our own Newton steps along it. HSE06 and PBEsol each moved the atoms again, without strain. Each method has its own lattice and elastic constants, and its cutoff's middle is 450 eV in r²SCAN, 390 eV in HSE06 and 390 eV in PBEsol. Each relaxed cell was searched for lower electronic states. A strained one starts from the unstrained structure and magnetic order, so another form may come lower under strain. Dipoles come from the stress less the perfect supercell's, averaged over the defect's own symmetry. Charged formation energies have Kumagai and Oba's correction, with r²SCAN's static permittivity and its slope in the strain. Their dipoles take the band edge's own slope, in place of the program's estimated offset. A barrier is a plain difference of energies.", "known_error": "This kind missed its check against measurements. The main methods missed five measured migration volumes, all small, by 93% of their mean size on average. Only one was in a host with a gap, germanium, where r²SCAN has the right sign but over twice the size. No saddle's anisotropy was checked. A migration volume can depend on the supercell's size, mostly in oxides and Ge. In r²SCAN a larger supercell changed 13 of 77 migration volumes by over 10% and 0.5 Å³, with a median of 19% among those. Ten of them were among the 32 in oxides, and two among the five in Ge.", "definitions": "Strain and stress are positive in tension. The conventional cell's a lies along x and its b in the plane of x and y, and tensors are listed as xx, yy, zz, yz, xz and xy. The elastic dipole is minus the formation energy's slope in the strain, with the atoms' chemical potentials fixed. The relaxation volume is that energy's slope in the pressure, where 1 Å³ is 6.24 meV/GPa. It's the crystal's change of volume at a fixed number of sites. An atom's listed neighbours are only its nearest, and may leave out bonds that are over about a tenth longer. A charged defect's values depend on where its electrons go, and have the Fermi level tied to the valence band's top unless they name the conduction band. Where a strain splits either edge, dipoles and slopes take its mean. The barrier is the saddle's energy over the lowest form's, which needn't lie beside it, and leaves out the defect's formation. The migration dipole is the saddle's less the mean over the lowest form's orientations, and a positive migration volume means that pressure raises the barrier. Under biaxial strain the crystal is a film on the named plane with a free face, and under uniaxial stress a bar along the named direction with free sides, both by linear elasticity. Slopes are for the printed orientation under each equivalent plane or direction. The series takes at each sign the one that lowers the energy most, as if the defect could turn, and does so for the form and the saddle separately, so it gives the easiest copy of this hop, which needn't be enough for long-range travel. The barrier's slopes hold only while a strain splits the lowest form's orientations by less than kT.", "notes": ["Another saddle on the path lay within 0.15 eV of this one, and could become the highest under strain.", "This charge needn't be the stable one at a given Fermi level."], "host_crystal": {"space_group": "F-43m", "a_b_c_Å": {"r²SCAN": [5.667, 5.667, 5.667], "HSE06": [5.701, 5.701, 5.701], "PBEsol": [5.634, 5.634, 5.634]}, "volume_per_atom_Å3": {"r²SCAN": 22.74, "HSE06": 23.16, "PBEsol": 22.35}, "bulk_modulus_GPa": {"r²SCAN": 65, "HSE06": 62, "PBEsol": 65}, "elastic_constants_in_r²SCAN_GPa": {"C11": 90, "C12": 53, "C44": 41}, "band_gap_eV": {"r²SCAN": 1.88, "HSE06": 2.34, "PBEsol": 1.24}, "gap_under_pressure_meV_per_GPa": {"r²SCAN": 65.6, "HSE06": 72.1, "PBEsol": 60.9}}, "lowest_form": {"charge": 2, "net_spin_μB": 0, "structure_in_r²SCAN": {"point_group_within_0.04_Å": "-43m", "in_words": "One Ge lies between the sites, with 4 Zn at 2.71 Å and 6 Se at 2.85 Å.", "nearest_atoms_Å": ["Ge 0.00 0.00 0.00", "Zn -1.57 -1.57 1.56", "Zn 1.56 1.57 1.56", "Zn 1.56 -1.57 -1.57", "Zn -1.57 1.56 -1.57", "Se 0.00 0.00 2.85", "Se 0.00 -2.85 0.00", "Se 2.85 0.00 0.00", "Se -2.85 0.00 0.00", "Se 0.00 2.85 0.00", "Se 0.00 0.00 -2.85"]}, "Bader_charges_and_volumes_in_r²SCAN": "Ge +0.62 e and 16.4 Å³; the perfect host's Se -0.84 e and 30.9 Å³; the perfect host's Zn +0.84 e and 14.6 Å³", "elastic_dipole_eV": {"r²SCAN": [10.9, 10.9, 10.9, 0.0, 0.0, 0.0], "HSE06": [10.1, 10.1, 10.1, 0.0, 0.0, 0.0], "PBEsol": [10.5, 10.5, 10.5, 0.0, 0.0, 0.0]}, "relaxation_volume_Å3": {"r²SCAN": 26.6, "HSE06": 26.1, "PBEsol": 25.9}, "relaxation_volume_with_the_Fermi_level_at_the_conduction_band_Å3": {"r²SCAN": 47.7, "HSE06": 49.2, "PBEsol": 45.5}}, "saddle": {"charge": 2, "net_spin_μB": 0, "structure_in_r²SCAN": {"point_group_within_0.04_Å": "m", "in_words": "One Ge has 2 Se at 2.53 Å and 1 Se at 2.90 Å, and lies 1.00 Å from a site of Zn, which in the perfect crystal has 4 neighbours at a mean 2.45 Å. One Zn lies between the sites, with 4 Se at 2.40 to 2.54 Å. The host's other largest moves are Se by 0.54 Å, Zn by 0.31 Å and Zn by 0.31 Å.", "nearest_atoms_Å": ["Ge 0.24 0.24 -1.66", "Zn -0.24 -0.24 1.66", "Se 1.35 1.35 0.78", "Se -1.62 -1.62 0.23", "Se 1.13 -1.93 -2.62", "Se -1.93 1.13 -2.62", "Se -1.74 1.08 3.21", "Se 1.08 -1.74 3.21", "Zn -0.34 2.77 1.96", "Zn 2.77 -0.34 1.96"]}, "Bader_charges_and_volumes_in_r²SCAN": "Ge +0.74 e and 21.2 Å³; Zn +0.82 e and 13.3 Å³", "elastic_dipole_eV": {"r²SCAN": [12.9, 12.9, 14.6, 3.4, 3.4, -0.3], "HSE06": [12.3, 12.3, 13.9, 3.3, 3.3, -0.1], "PBEsol": [12.0, 12.0, 13.4, 3.3, 3.3, -0.8]}, "relaxation_volume_Å3": {"r²SCAN": 33.0, "HSE06": 33.0, "PBEsol": 30.7}, "relaxation_volume_with_the_Fermi_level_at_the_conduction_band_Å3": {"r²SCAN": 54.1, "HSE06": 56.1, "PBEsol": 50.2}}, "hop": {"largest_moves_between_its_ends": "Ge by (-0.8, -0.8, 0.7) Å", "barrier_eV": {"r²SCAN": 0.79, "HSE06": 0.79, "PBEsol": 0.94}, "migration_dipole_eV": {"r²SCAN": [2.0, 2.0, 3.8, 3.4, 3.4, -0.3], "HSE06": [2.1, 2.1, 3.8, 3.3, 3.3, -0.1], "PBEsol": [1.5, 1.5, 2.9, 3.3, 3.3, -0.8]}, "migration_volume_Å3": {"r²SCAN": 6.4, "HSE06": 7.0, "PBEsol": 4.8}, "slopes_of_the_barrier": {"meV_per_%_of_biaxial_strain": {"(0 0 1)": {"r²SCAN": 3, "HSE06": 1, "PBEsol": 5}, "(0 1 0), (1 0 0)": {"r²SCAN": -34, "HSE06": -35, "PBEsol": -26}}, "meV_per_%_of_strain_under_uniaxial_stress": {"[1 1 0]": {"r²SCAN": 4, "HSE06": 1, "PBEsol": 10}, "[1 -1 0]": {"r²SCAN": -1, "HSE06": 0, "PBEsol": -5}, "[1 0 -1], [0 1 -1]": {"r²SCAN": 17, "HSE06": 15, "PBEsol": 20}, "[0 1 1], [1 0 1]": {"r²SCAN": -51, "HSE06": -51, "PBEsol": -46}}}, "classical_rates_with_an_assumed_prefactor_of_1e13_per_s": {"at_400_°C": {"log10_of_hops_per_s": {"r²SCAN": 7.1, "HSE06": 7.1, "PBEsol": 6.0}, "factor_at_1_GPa_of_pressure": {"r²SCAN": 0.5, "HSE06": 0.47, "PBEsol": 0.6}, "range_of_the_methods_in_decades": 1.1}}}, "agreement_of_the_methods": "Each of the defect's volumes and slopes has 3 methods. Of the 9 that aren't close to zero, they agree on every sign, and their range is a median 11% of the largest size.", "series_in_r²SCAN": {"hydrostatic_pressure": {"volume_change_%": [-1.5, 0.0, 1.5], "pressure_GPa": [1.01, 0.0, -0.94], "lowest_form": {"mean_distance_from_Ge_to_its_4_nearest_Zn_Å": [2.701, 2.711, 2.722]}, "saddle": {"mean_distance_from_Ge_to_its_2_nearest_Se_Å": [2.519, 2.529, 2.539]}, "barrier_eV": [0.826, 0.789, 0.748]}, "biaxial_strain_on_(0 0 1)_unless_another_is_named": {"strain_%": [-2.0, -1.0, 0.0, 1.0, 2.0], "stress_GPa": [-1.73, -0.84, 0.0, 0.78, 1.52], "volume_change_per_unit_strain": 0.83, "lowest_form": {"mean_distance_from_Ge_to_its_4_nearest_Zn_Å": [2.699, 2.705, 2.711, 2.718, 2.724]}, "saddle": {"plane": ["(0 0 1)", "(0 0 1)", null, "(0 1 0)", "(0 1 0)"], "mean_distance_from_Ge_to_its_2_nearest_Se_Å": [2.497, 2.513, 2.529, 2.529, 2.528]}, "barrier_eV": [0.758, 0.779, 0.789, 0.75, 0.7]}, "uniaxial_stress_along_[1 1 0]_unless_another_is_named": {"strain_%": [-1.0, 0.0, 1.0], "stress_GPa": [-0.83, 0.0, 0.8], "volume_change_per_unit_strain": 0.42, "lowest_form": {"mean_distance_from_Ge_to_its_4_nearest_Zn_Å": [2.709, 2.711, 2.715]}, "saddle": {"direction": ["[1 0 -1]", null, "[0 1 1]"], "mean_distance_from_Ge_to_its_2_nearest_Se_Å": [2.527, 2.529, 2.527]}, "barrier_eV": [0.771, 0.789, 0.736]}}, "run_times": ["r²SCAN relaxation and search for lower states of the perfect supercell, in the DFT code (256 atoms): 343 s on 32 vCPUs (Intel Xeon).", "r²SCAN relaxation and search for lower states, in the DFT code (257 atoms): 587 s on 32 vCPUs (Intel Xeon 6975P-C).", "r²SCAN relaxations and searches for lower states under strain of the perfect supercell, in the DFT code, 6 runs (256 atoms): 743 to 1,732 s each on 32 vCPUs (AMD EPYC 9755, Intel Xeon 6975P-C).", "r²SCAN relaxations and searches for lower states under strain, in the DFT code (257 atoms): 4,438 s on 32 vCPUs (AMD EPYC 9755).", "r²SCAN saddle search and search for lower states, in the DFT code (257 atoms): 3,301 s on 32 vCPUs (AMD EPYC 9755).", "r²SCAN saddle searches and searches for lower states under strain, in the DFT code (257 atoms): 7,523 s on 32 vCPUs (AMD EPYC 9755).", "HSE06 relaxation and search for lower states of the perfect supercell, in the DFT code (256 atoms): 89 s on one H100.", "HSE06 relaxation and search for lower states, in the DFT code (257 atoms): 96 s on one H100.", "HSE06 saddle search and search for lower states, in the DFT code (257 atoms): 117 s on one H100.", "PBEsol relaxation and search for lower states of the perfect supercell, in the DFT code (256 atoms): 365 s on 32 vCPUs (AMD EPYC 9755).", "PBEsol relaxation and search for lower states, in the DFT code (257 atoms): 424 s on 32 vCPUs (AMD EPYC 9755).", "PBEsol saddle search and search for lower states, in the DFT code (257 atoms): 534 s on 32 vCPUs (AMD EPYC 9755)."]}